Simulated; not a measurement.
{"formula": "Sr4ScV3O12", "space_group": "I4/mmm", "property": "orbital make-up of the electronic states", "method": {"name": "r²SCAN+U (U = 1 eV on V), with Löwdin's projections of the states", "program": "our DFT code", "known_error": "In our tests on eleven compounds of Cr to Ni, VASP's U, which acts on other orbitals than our DFT code's, gave the d states 1 to 9 points more of the valence edge, in one made the lowest empty state another band's, and moved the d states' centre up by up to 0.4 eV and the anion's p down by up to 0.6 in the five where those were compared, while another choice of orbitals often changes a share by 10 to 60% of itself."}, "notes": ["Our DFT code projects the states on free atoms' orbitals, made orthogonal by Löwdin's method, and our own script averages over energy, so counts and shares are approximate.", "A shell's centre is the mean energy of the middle 80% of its filled states, over all its element's atoms, and its marks are the means around their 10% and 90% points. Its count includes its share of the bonds, so a formally empty shell has one too.", "What a shell has below the lowest energy that is counted, as in the 2s bands of N, O and F, is left out, so its count can be short.", "Energies are from the valence-band top, and states are counted down to −12 eV. A shell may have gaps between its marks, so its centre is a mean and needn't be a level. Weight in a distant band can pull a mark far out, and the centre too.", "The U lowers the filled states of the shell that it acts on and raises the empty ones, so these figures depend on its size.", "The shares of the highest filled and the lowest empty state are means over any states that are degenerate with them. Those within 0.3 eV can differ, since a flatter band nearby can outweigh that state.", "The rest of the states lies in shells that aren't named, such as most elements' outer s, or in no orbital, as between the atoms. Most metals' empty p shells aren't projected on, so their neighbours' counts and shares take in part of that weight.", "The empty d shell of Sr is projected on for the shares, and not for the counts.", "The d shells of Sr and Sc are wide enough to take in part of the neighbours' states, so their weight in the filled states can be too high.", "The remaining notes are on the crystal's structure and ground state.", "r²SCAN+U can choose the wrong magnetic order, or give one to a crystal that really has none.", "A U can give moments to a compound with one d electron that really has none, as it does the metal SrVO₃, and VO₂, whose ions really pair.", "With a U, an order of the d orbitals can distort a crystal far more than it really does."], "caution": "The crystal's structure or ground state is in some doubt; see the notes after the results.", "structure": {"cell": {"a": 7.761, "c": 7.868}, "sites": [["Sr", "8f", 0.25, 0.25, 0.25], ["Sc", "2a", 0, 0, 0], ["V", "2b", 0, 0, 0.5], ["V", "4c", 0, 0.5, 0], ["O", "4d", 0, 0.5, 0.25], ["O", "4e", 0, 0, 0.261], ["O", "8i", 0.2639, 0, 0], ["O", "8j", 0.2573, 0.5, 0]], "relaxed_in": "r²SCAN+U (U = 1 eV on V)", "starting_structure": "a calculated one from the Alexandria database"}, "values": {"filled_shells": {"Sc 3d": {"electrons_per_atom": 1.3, "centre_eV": -4.22, "lower_mark_eV": -5.6, "upper_mark_eV": -2.3}, "V 3d": {"electrons_per_atom": 2.9, "centre_eV": -4.29, "lower_mark_eV": -5.8, "upper_mark_eV": -0.6}, "O 2p": {"electrons_per_atom": 5.0, "centre_eV": -3.54, "lower_mark_eV": -5.5, "upper_mark_eV": -1.8}}, "shares_within_0.3_eV_of_the_valence_band_top_percent": {"V 3d": 64, "O 2p": 32, "Sr 4d": 2, "Sc 3d": 1, "the rest": 2}, "shares_within_0.3_eV_of_the_conduction_band_bottom_percent": {"V 3d": 78, "O 2p": 14, "Sc 3d": 6, "Sr 4d": 2, "the rest": 1}, "shares_of_the_highest_filled_state_percent": {"V 3d": 61, "O 2p": 37, "Sr 4d": 1, "the rest": 1}, "shares_of_the_lowest_empty_state_percent": {"V 3d": 81, "O 2p": 8, "Sc 3d": 7, "Sr 4d": 4}, "other_spins_edge_below_the_valence_band_top_eV": 1.14, "other_spins_edge_above_the_conduction_band_bottom_eV": 0.4, "top_and_bottom_have_opposite_spins": false}, "ground_state": {"method": "r²SCAN+U", "program": "our DFT code", "energy_above_hull_meV_per_atom": 35, "magnetic_order": "ferromagnetic", "kind_of_order_is_decided_in_this_method": false}, "notes_on_the_results": {"notes": ["The remaining notes are on the crystal's structure and ground state.", "The crystal's relaxation began in space group Im-3m with 20 atoms in the primitive cell, and didn't keep that symmetry.", "The magnetic order is undecided, since the lowest states are too close to rank with confidence.", "The gap depends on the order: in r²SCAN+U and on the same k-points, another state, with opposed spins and no net moment, has a gap that is 0.24 eV wider.", "The electrons with a U may settle in several states, and this is the lowest that a search found in this cell."]}, "run_times": {"this_property": ["Our DFT code, r²SCAN+U single point with density of states, 2 runs (20 atoms, 6×6×6 k-mesh, 10×10×10 k-mesh for the density of states, spin-polarised): 56 to 77 s each on 16 vCPUs.", "Of these, the runs added for the analysis of the shells (methods run: r²SCAN+U) used 21 vCPU-minutes.", "Of these, the runs added for the analysis of the band edges (methods run: r²SCAN+U) used 15 vCPU-minutes.", "A calculation may also rest on runs that weren't added for it."]}}